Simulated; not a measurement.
{"formula": "CsMnPuF6", "space_group": "P312", "property": "Bader charges", "method": {"name": "r²SCAN+U (U = 1.7 eV on Mn and 1 eV on Pu), with Bader's analysis of the density", "program": "our DFT code", "known_error": "In our tests on over 100 crystals, our DFT code's and VASP's mean charges of an element differed by 0.01 e in the median, and by about 0.3 e at most, in perchlorates, where our DFT code's match a calculation with all the electrons."}, "notes": ["A Bader charge is not an oxidation state: in a salt it's usually smaller, and in an alloy it also counts how the atoms share the space.", "Our own script averages the atoms' charges, and gives any maximum of the density on a bond between two like atoms of a non-metal or metalloid to those atoms.", "The values leave out spin–orbit coupling.", "The remaining notes are on the crystal's structure and ground state.", "In our tests on five chlorides and bromides, the gap in r²SCAN with a U was up to 1.5 eV too narrow. We have tested no fluoride, whose gap may be several eV too narrow.", "With spin–orbit coupling a gap in r²SCAN+U is usually too narrow, so it needn't be nearer the real one than the gap without.", "r²SCAN+U can choose the wrong magnetic order, or give one to a crystal that really has none."], "caution": "The crystal's structure or ground state is in some doubt; see the notes after the results.", "structure": {"cell": {"a": 6.047, "c": 6.235}, "sites": [["Cs", "1a", 0, 0, 0], ["Mn", "1d", "1/3", "2/3", 0.5], ["Pu", "1f", "2/3", "1/3", 0.5], ["F", "6l", 0.0196, 0.3946, 0.6876]], "relaxed_in": "r²SCAN+U (U = 1.7 eV on Mn and 1 eV on Pu)", "starting_structure": "a calculated one from the Alexandria database"}, "values": {"mean_charges_e": {"Cs": 0.94, "Mn": 1.64, "Pu": 2.3, "F": -0.81}, "mean_basin_volumes_Å3": {"Cs": 38.6, "Mn": 10.3, "Pu": 20.1, "F": 18.0}}, "ground_state": {"method": "r²SCAN+U", "program": "our DFT code", "energy_above_hull_meV_per_atom": 129, "magnetic_order": "ferrimagnetic"}, "notes_on_the_results": {"notes": ["The basins leave out 10% of the cell, where the density is under 0.001 electrons per bohr³.", "The remaining notes are on the crystal's structure and ground state.", "The ground state's moments on plutonium are the spins alone, without the orbital moments that spin–orbit coupling brings. The real moments on plutonium, and their order, may be quite different, or they may vanish.", "An order of the f orbitals shifts atoms by up to 0.03 Å, which is averaged out in the structure that is given."]}, "run_times": {"this_property": ["Our DFT code, r²SCAN+U single point with Bader charges (9 atoms, 192 k-points, spin-polarised): 20 s on 16 vCPUs (AMD EPYC)."]}}